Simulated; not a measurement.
{"formula": "Lu5Sn3", "space_group": "P6_3/mcm", "property": "relaxed structure and ground state", "method": {"name": "PBE+D3", "program": "dft", "in_general": "The crystal is relaxed with density functional theory in a plane-wave PAW code, using PBE+D3, with spin. That is PBE, a GGA functional, with the D3(BJ) correction for dispersion forces. DFT starts from a learned potential's guess (PET-MAD or PET-OMat) where that lies near the starting structure, and from the starting structure too where the guess goes far. A few collinear magnetic orders are tried wherever a moment survives, and the relaxation keeps the starting symmetry unless such an order lowers it. All this is at 0 K, for perfectly ordered crystals, without zero-point energy, spin–orbit coupling or a Hubbard U."}, "values": {"volume_Å3_per_atom": 25.57, "density_g_per_cm3": 9.99, "formation_energy_eV_per_atom": -0.694, "band_gap_eV": 0.0, "magnetic_order": "none"}, "structure": {"cell": {"a": 8.675, "c": 6.277}, "sites": [["Lu", "4d", "1/3", "2/3", 0], ["Lu", "6g", 0.2357, 0, 0.25], ["Sn", "6g", 0.6042, 0, 0.25]], "relaxed_in": "PBE+D3", "starting_structure": "a calculated one from the Materials Project", "before_relaxation": {"space_group": "P6_3/mcm", "cell": {"a": 8.708, "c": 6.368}, "sites": [["Lu", "4d", "1/3", "2/3", 0], ["Lu", "6g", 0.2373, 0, 0.25], ["Sn", "6g", 0.6054, 0, 0.25]]}}, "notes_on_the_results": {"notes": ["Relaxed Lu₅Sn₃: space group P6_3/mcm, 16 atoms in the primitive cell, 25.57 Å³ per atom, 9.99 g/cm³", "Neighbours: Lu1 has 6 Sn at 3.09 Å and 8 Lu (2 at 3.14 and 6 at 3.74 Å). Lu2 has 5 Sn (2 at 2.99, 1 at 3.20 and 2 at 3.43 Å) and 10 Lu (2 at 3.54, 4 at 3.74 and 4 at 3.75 Å). Sn has 9 Lu at 2.99 to 3.43 Å and 2 Sn at 3.62 Å.", "Formation energy: −0.694 eV per atom, from hcp Lu (space group P6_3/mmc) and white Sn (space group I4_1/amd; PBE+D3 puts this form 49 meV per atom lower than grey Sn).", "Magnetism: no moments. No lower state came from starting with parallel spins.", "Band gap (PBE+D3): none, so it is a metal. The density of states at the Fermi level, averaged over about 0.1 eV, is 0.54 per eV per atom."]}, "run_times": {"this_calculation": ["PBE+D3 single point, 5 runs (16 atoms): from 17 s (96 k-points, light settings) to 43 s (288 k-points) on 4 vCPUs, summing to 2.3 min.", "PBE+D3 relaxation (16 atoms, 150 k-points, 4 steps): 18 s on 16 vCPUs (AMD EPYC).", "PBE+D3 single point with band energies (16 atoms, 175 k-points, bands at 78 k-points): 21 s on 16 vCPUs (AMD EPYC).", "s-dftd3, D3 dispersion energies at several volumes (16 atoms): 1 s on 4 vCPUs (Intel Xeon).", "Together these used 20 vCPU-minutes."]}}